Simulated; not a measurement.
{"material": "amorphous SiO₂/largely crystalline HfO₂ with an oxide layer of 50% Sc and 50% V", "family": "dipole layers between amorphous silica and largely crystalline hafnia", "design": {"dopant": "Sc", "codopant": "V", "share": 50}, "added_cations_1e14_per_cm2": {"Sc": 3.63, "V": 3.63}, "method": "Learned potentials made this structure. NEP89 quenched the two films, and PET-MAD relaxed them, and then, with every mass set to 25 u, melted the middle of the stack at 5000 K, held it at 3200 K for 4.5 ps, cooled it to 1400 K in 9 ps and then to 100 K, and relaxed it. r²SCAN at 500 eV (PAW, Γ point, dipole correction) then relaxed it for up to 12 steps, towards 0.12 eV/Å. Atoms tagged 0 stayed where the potentials put them, and those tagged 2 moved as one body. The undoped stacks' and crystalline oxides' values were calculated beforehand in the DFT code, with the same PAW files. A threshold shift is the vacuum step of a blank, which is the same stack with a layer of HfO₂, less this stack's.", "check_against_measurements": "This method missed its check: for six elements, differences between mean shifts were 0.32 V off, where 0.25 was allowed and predicting no change gives 0.44. That supports a large change's direction, and not its size. The other quantities are unchecked. Measured with Sc alone, in other stacks: −0.05 V for a whole film of its oxide, with fixed charge taken out (Adachi et al., ECS Transactions 11(4), 157, 2007). No measured shift was compared for V.", "limits": "There is no silicon channel, gate metal or fixed charge, and the layer was put at the interface by hand. The potentials have no explicit long-range electrostatics. PET-MAD's energies favour large dipoles more than r²SCAN's do, so it probably exaggerates differences between layers. The slab's free faces can set its gap. The melt's height is fixed by an assumed volume for each oxide, which the added thickness mostly repeats.", "note": "This is one small glass. Its step scatters from glass to glass by 0.6 to 1.2 V, depending on the layer, so only the mean of many is a prediction. A state's shares are as the DFT code divides it among the atoms, and another division would give other shares.", "zero_of_the_shifts": "The blank only adds HfO₂ to HfO₂, which should shift nothing, yet its vacuum step lies 0.26 ± 0.05 V from that of the stack with no layer, for an unknown cause. So the zero of these shifts is unsure by about that much, and those from the blank were mostly more negative than the measured ones. This layer's mean shift is negative from the blank and positive from the stack with no layer, so the calculation doesn't show which way it moves a threshold.", "threshold_shift_of_all_cells_V": {"mean": -0.174, "standard_error": 0.071, "cells": 126, "mean_from_the_stack_with_no_layer": 0.092}, "r2SCAN": {"vacuum_step_hafnia_less_silica_eV": -0.909, "slab_gap_eV": 2.16, "highest_filled_state_shares": {"O": 0.95, "Si": 0.0, "Hf": 0.05, "V": 0.0, "Sc": 0.0}, "lowest_empty_state_shares": {"O": 0.28, "Si": 0.02, "Hf": 0.0, "V": 0.7, "Sc": 0.0}, "threshold_shift_V": -0.057, "largest_force_left_eV_per_angstrom": 0.072, "dopants": {"Sc": {"effective_coordination_number": 5.11, "oxygen_bond_angstrom": 2.085, "share_of_its_oxygens_on_Si": 0.15, "share_of_its_oxygens_on_Hf": 0.75}, "V": {"effective_coordination_number": 3.81, "oxygen_bond_angstrom": 1.724, "share_of_its_oxygens_on_Si": 0.18, "share_of_its_oxygens_on_Hf": 0.59}}, "Si_O_Si_bridges": 44, "oxygens_on_one_Si": 8, "O_O_bonds": 0}, "HSE06_on_that_structure": {"vacuum_step_hafnia_less_silica_eV": -1.009, "slab_gap_eV": 3.372}, "structure_from_the_learned_potentials": {"cell_angstrom": [10.5, 10.5, 29.0], "elements": "O Si Si Si O O O Si O O O O O O O Si O O Si Si O O Si O O Si O O Si O Si O Si O Si O O O Si O O O O O Si Si O O O Si O O O O Si O O Si O O O O O Si O Si O Si Si Si O O O O Hf O O O Hf Hf O Hf O Hf Hf O O Hf O O O O Hf O O O O Hf Hf O O O Hf O O Hf O O O O Hf O Hf Hf O O Hf Hf Hf O O O O O O O O O Hf O O Hf Hf Hf Hf O O O O Hf O O O O O O V O O Sc V O Sc O O V O O Sc O O O O Sc V O O O", "tags": "000101011001010100111011011100010111100000010000100101010111101011000101121212111112222212121112122222221121222112121211212212111121221211222111111111111111111111111111", "positions_angstrom": [[7.743, 0.365, 5.391], [9.655, 6.299, 8.01], [7.18, 1.645, 6.266], [7.514, 4.822, 11.821], [1.966, 5.513, 5.593], [2.404, 3.386, 9.485], [10.245, 7.582, 7.225], [2.821, 9.804, 10.078], [2.381, 0.837, 10.471], [6.762, 8.245, 5.196], [7.498, 1.3, 7.844], [0.176, 2.467, 10.515], [8.402, 5.485, 7.359], [2.56, 0.397, 15.53], [0.429, 5.288, 7.931], [9.787, 0.557, 13.022], [3.124, 0.401, 6.617], [3.268, 7.054, 7.355], [1.042, 8.855, 12.252], [2.08, 5.335, 12.286], [6.079, 5.186, 11.182], [9.973, 4.476, 5.639], [4.921, 6.298, 11.048], [6.514, 9.841, 12.386], [5.882, 6.712, 7.184], [10.007, 6.454, 11.109], [5.625, 7.712, 11.421], [6.979, 9.771, 9.916], [1.796, 0.036, 7.487], [5.55, 1.588, 6.067], [4.544, 6.226, 7.942], [2.141, 8.734, 11.075], [3.195, 3.532, 8.034], [9.511, 6.682, 9.571], [9.436, 2.834, 11.455], [8.822, 1.507, 12.149], [8.228, 3.685, 10.845], [1.057, 1.199, 8.382], [6.973, 10.341, 8.393], [4.412, 6.795, 5.057], [4.245, 4.676, 7.56], [9.366, 8.758, 5.205], [4.045, 2.17, 8.142], [1.615, 5.999, 13.658], [7.913, 9.271, 5.786], [8.308, 4.665, 5.962], [7.144, 5.593, 5.158], [2.264, 9.379, 8.533], [8.456, 2.556, 15.768], [2.872, 6.86, 5.778], [5.365, 10.351, 8.035], [4.544, 6.444, 9.5], [7.734, 9.245, 7.434], [4.415, 9.763, 10.425], [6.051, 6.814, 5.572], [2.171, 3.679, 12.666], [7.751, 3.126, 5.936], [5.838, 9.274, 11.013], [0.163, 10.21, 12.015], [4.536, 9.078, 15.392], [10.404, 7.754, 11.953], [1.903, 3.441, 7.022], [8.635, 5.994, 11.849], [0.908, 4.65, 6.499], [0.858, 5.504, 11.18], [7.062, 9.957, 13.87], [0.64, 10.018, 6.516], [0.274, 8.526, 6.025], [4.538, 0.976, 7.184], [1.527, 2.006, 9.723], [1.712, 7.989, 5.387], [8.732, 10.209, 13.967], [9.994, 3.672, 12.812], [2.149, 5.756, 22.122], [9.504, 3.407, 19.752], [10.122, 2.261, 21.915], [10.366, 7.834, 15.381], [2.15, 9.257, 22.125], [2.986, 0.864, 17.6], [4.995, 2.226, 19.777], [6.199, 0.466, 20.362], [1.562, 9.106, 15.695], [3.606, 7.777, 19.535], [3.615, 9.255, 23.522], [6.28, 0.512, 22.42], [7.395, 2.263, 22.123], [4.867, 5.761, 21.938], [6.28, 7.51, 22.42], [0.675, 10.491, 19.963], [4.91, 0.509, 23.895], [3.508, 2.822, 18.65], [7.725, 4.012, 23.939], [4.785, 5.932, 19.805], [1.411, 1.992, 17.477], [0.855, 3.822, 15.19], [7.392, 9.262, 22.125], [0.945, 7.688, 20.304], [3.615, 2.255, 23.522], [8.872, 2.26, 23.503], [10.164, 7.511, 23.87], [7.724, 0.513, 23.938], [10.12, 5.76, 21.915], [3.614, 5.755, 23.52], [4.867, 9.261, 21.939], [8.574, 5.11, 19.298], [1.962, 7.392, 18.404], [2.467, 7.505, 23.938], [4.598, 1.375, 16.369], [2.467, 4.005, 23.938], [4.91, 7.507, 23.895], [1.035, 0.506, 22.403], [2.252, 7.299, 16.347], [9.273, 6.267, 17.868], [1.035, 4.005, 22.4], [5.925, 9.36, 18.137], [2.467, 0.505, 23.943], [6.594, 1.831, 16.313], [8.872, 5.759, 23.502], [1.778, 3.954, 18.289], [0.924, 3.821, 20.158], [10.165, 4.007, 23.871], [7.916, 7.677, 17.166], [10.162, 0.51, 23.87], [4.91, 4.009, 23.896], [6.005, 7.494, 20.325], [4.868, 2.262, 21.939], [5.695, 4.093, 20.215], [2.928, 5.509, 19.084], [4.856, 9.228, 19.836], [3.817, 0.448, 19.461], [2.15, 2.254, 22.124], [8.923, 9.003, 15.993], [1.034, 7.506, 22.4], [8.871, 9.26, 23.503], [7.524, 0.165, 18.842], [7.394, 5.761, 22.123], [7.294, 4.314, 13.315], [5.196, 6.305, 15.278], [7.725, 7.51, 23.937], [6.28, 4.011, 22.421], [10.12, 9.26, 21.915], [8.638, 9.278, 19.723], [3.298, 4.617, 16.487], [10.175, 3.563, 17.928], [10.37, 8.151, 18.218], [3.55, 5.855, 11.803], [0.876, 3.118, 13.708], [9.238, 5.527, 16.019], [5.388, 6.124, 17.793], [9.898, 1.7, 17.043], [4.89, 5.133, 16.402], [3.994, 0.314, 13.298], [5.901, 7.967, 16.513], [6.273, 0.665, 14.619], [0.791, 5.775, 17.721], [10.341, 9.079, 19.914], [1.68, 8.924, 13.707], [7.128, 8.682, 14.895], [0.909, 6.021, 15.475], [8.996, 1.577, 18.986], [6.156, 3.87, 16.085], [10.462, 10.304, 16.285], [0.356, 1.438, 13.91], [7.971, 4.348, 15.104], [4.228, 0.174, 14.863], [2.341, 9.423, 17.701], [6.377, 1.925, 18.311], [7.935, 0.241, 16.859]]}, "structure_after_r2SCAN": {"cell_angstrom": [10.5, 10.5, 29.0], "elements": "O Si Si Si O O O Si O O O O O O O Si O O Si Si O O Si O O Si O O Si O Si O Si O Si O O O Si O O O O O Si Si O O O Si O O O O Si O O Si O O O O O Si O Si O Si Si Si O O O O Hf O O O Hf Hf O Hf O Hf Hf O O Hf O O O O Hf O O O O Hf Hf O O O Hf O O Hf O O O O Hf O Hf Hf O O Hf Hf Hf O O O O O O O O O Hf O O Hf Hf Hf Hf O O O O Hf O O O O O O V O O Sc V O Sc O O V O O Sc O O O O Sc V O O O", "tags": "000101011001010100111011011100010111100000010000100101010111101011000101121212111112222212121112122222221121222112121211212212111121221211222111111111111111111111111111", "positions_angstrom": [[7.743, 0.365, 5.391], [9.655, 6.299, 8.01], [7.18, 1.645, 6.266], [7.493, 4.828, 11.77], [1.966, 5.513, 5.593], [2.406, 3.389, 9.482], [10.245, 7.582, 7.225], [2.789, 9.811, 10.08], [2.364, 0.848, 10.474], [6.762, 8.245, 5.196], [7.498, 1.3, 7.844], [0.165, 2.486, 10.48], [8.402, 5.485, 7.359], [2.442, 0.445, 15.521], [0.429, 5.288, 7.931], [9.693, 0.592, 12.938], [3.124, 0.401, 6.617], [3.268, 7.054, 7.355], [0.955, 8.905, 12.22], [2.054, 5.373, 12.271], [6.064, 5.212, 11.136], [9.973, 4.476, 5.639], [4.9, 6.319, 11.038], [6.412, 9.914, 12.361], [5.882, 6.712, 7.184], [9.975, 6.472, 11.103], [5.604, 7.729, 11.421], [6.962, 9.766, 9.91], [1.796, 0.036, 7.487], [5.55, 1.588, 6.067], [4.544, 6.226, 7.942], [2.082, 8.76, 11.073], [3.195, 3.532, 8.034], [9.485, 6.687, 9.562], [9.408, 2.874, 11.387], [8.752, 1.558, 12.059], [8.229, 3.744, 10.749], [1.057, 1.199, 8.382], [6.973, 10.341, 8.393], [4.412, 6.795, 5.057], [4.245, 4.676, 7.56], [9.366, 8.758, 5.205], [4.045, 2.17, 8.142], [1.564, 6.024, 13.637], [7.913, 9.271, 5.786], [8.308, 4.665, 5.962], [7.144, 5.593, 5.158], [2.264, 9.379, 8.533], [8.342, 2.574, 15.757], [2.872, 6.86, 5.778], [5.365, 10.351, 8.035], [4.516, 6.477, 9.493], [7.734, 9.245, 7.434], [4.379, 9.756, 10.404], [6.051, 6.814, 5.572], [2.123, 3.714, 12.635], [7.751, 3.126, 5.936], [5.801, 9.287, 10.993], [0.045, 10.229, 11.921], [4.425, 9.133, 15.345], [10.343, 7.776, 11.946], [1.903, 3.441, 7.022], [8.61, 6.002, 11.852], [0.908, 4.65, 6.499], [0.843, 5.548, 11.154], [6.96, 10.022, 13.841], [0.64, 10.018, 6.516], [0.274, 8.526, 6.025], [4.538, 0.976, 7.184], [1.523, 2.016, 9.716], [1.712, 7.989, 5.387], [8.633, 10.279, 13.908], [9.963, 3.703, 12.744], [1.974, 5.711, 22.096], [9.342, 3.435, 19.7], [9.947, 2.216, 21.89], [10.268, 7.862, 15.346], [1.974, 9.212, 22.099], [2.854, 0.883, 17.585], [4.853, 2.2, 19.753], [6.061, 0.431, 20.334], [1.462, 9.14, 15.671], [3.467, 7.761, 19.494], [3.44, 9.21, 23.496], [6.104, 0.467, 22.394], [7.22, 2.218, 22.097], [4.692, 5.716, 21.912], [6.104, 7.465, 22.395], [0.525, 10.47, 19.967], [4.735, 0.464, 23.869], [3.374, 2.815, 18.627], [7.55, 3.967, 23.913], [4.647, 5.904, 19.778], [1.262, 1.988, 17.493], [0.756, 3.828, 15.144], [7.217, 9.217, 22.1], [0.787, 7.658, 20.271], [3.44, 2.21, 23.496], [8.697, 2.216, 23.477], [9.989, 7.466, 23.844], [7.549, 0.468, 23.912], [9.945, 5.715, 21.889], [3.439, 5.71, 23.494], [4.692, 9.216, 21.913], [8.426, 5.146, 19.226], [1.821, 7.4, 18.374], [2.292, 7.46, 23.913], [4.476, 1.418, 16.345], [2.292, 3.961, 23.912], [4.735, 7.462, 23.87], [0.86, 0.461, 22.377], [2.134, 7.319, 16.317], [9.15, 6.279, 17.806], [0.86, 3.96, 22.375], [5.798, 9.343, 18.102], [2.292, 0.46, 23.917], [6.473, 1.86, 16.293], [8.697, 5.714, 23.477], [1.633, 3.95, 18.294], [0.767, 3.802, 20.134], [9.99, 3.962, 23.845], [7.803, 7.686, 17.08], [9.987, 0.465, 23.845], [4.735, 3.964, 23.871], [5.85, 7.462, 20.298], [4.693, 2.217, 21.914], [5.553, 4.064, 20.196], [2.788, 5.495, 19.061], [4.717, 9.201, 19.801], [3.689, 0.432, 19.43], [1.975, 2.209, 22.099], [8.818, 9.031, 15.937], [0.859, 7.462, 22.375], [8.696, 9.215, 23.477], [7.382, 0.167, 18.809], [7.219, 5.716, 22.098], [7.262, 4.247, 13.232], [5.108, 6.352, 15.238], [7.55, 7.465, 23.911], [6.104, 3.966, 22.395], [9.945, 9.215, 21.89], [8.492, 9.276, 19.682], [3.211, 4.636, 16.434], [10.025, 3.58, 17.894], [10.241, 8.156, 18.193], [3.535, 5.877, 11.805], [0.821, 3.139, 13.662], [9.136, 5.533, 15.952], [5.254, 6.118, 17.761], [9.762, 1.702, 17.028], [4.79, 5.158, 16.35], [3.88, 0.465, 13.29], [5.787, 7.998, 16.455], [6.168, 0.718, 14.594], [0.669, 5.774, 17.665], [10.188, 9.061, 19.896], [1.563, 9.012, 13.679], [7.024, 8.74, 14.845], [0.797, 6.047, 15.444], [8.838, 1.597, 18.973], [6.057, 3.894, 16.032], [10.35, 10.33, 16.247], [0.278, 1.464, 13.814], [7.874, 4.347, 15.053], [4.107, 0.245, 14.851], [2.208, 9.438, 17.681], [6.238, 1.919, 18.287], [7.822, 0.255, 16.833]]}, "run_times": ["melt and quench of 2 cells with the learned potential PET-MAD, 64 runs (168 atoms): 1,994 to 5,073 s each on 4 vCPUs (AMD EPYC, Intel Xeon).", "r²SCAN relaxation, 128 runs (168 atoms): 128 to 999 s each on 16 vCPUs (AMD EPYC, Intel Xeon).", "HSE06 single point, 4 runs (168 atoms): 721 to 1,553 s each on 16 vCPUs (AMD EPYC, Intel Xeon)."]}